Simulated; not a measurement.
{"formula": "C6H12CuN2O4", "space_group": "P2_1/c", "property": "effective masses", "method": {"name": "r²SCAN+rVV10 without spin–orbit coupling or phonons, as the bare bands' conductivity masses, averaged over each edge's carriers at 300 K", "program": "The DFT code and BoltzTraP2 26.3.1"}, "notes": ["A carrier's mass is the harmonic mean over directions.", "The distance to the next band is the least at one k-point, among the states within 0.1 eV of the edge.", "The moments are held in their order, which a real crystal may have lost at 300 K. Another order, even of nearly the same energy, can halve or double a heavy mass.", "Values are capped at 50 mₑ. A heavier mass is only rough, and the interpolation's noise can make it far too light.", "Coordinates of k are in the reciprocal axes of the conventional cell.", "The remaining notes are on the crystal's structure and ground state.", "r²SCAN binds monovalent Cu in oxides too weakly against divalent Cu and the metal, by about 0.1 eV for each Cu atom in our test against measurement. So it makes Cu₂O unstable against CuO and Cu, though the real one is stable.", "Without a U, the gap in r²SCAN+rVV10 of a compound with moments on an open d shell can be several times too narrow.", "r²SCAN+rVV10 can choose the wrong magnetic order, or give one to a crystal that really has none."], "caution": "Some of these results are doubtful; see the notes after them.", "structure": {"cell": {"a": 7.763, "b": 5.737, "c": 8.949, "beta": 90.22}, "sites": [["N", "4e", 0.1978, 0.154, 0.8978], ["H", "4e", 0.1437, 0.2369, 0.8076], ["H", "4e", 0.2187, 0.0335, 0.5175], ["H", "4e", 0.3439, 0.23, 0.0865], ["H", "4e", 0.3702, 0.6142, 0.4411], ["H", "4e", 0.3978, 0.0102, 0.7614], ["H", "4e", 0.4105, 0.1184, 0.4226], ["Cu", "2a", 0, 0, 0], ["C", "4e", 0.1848, 0.7334, 0.2857], ["C", "4e", 0.3022, 0.5422, 0.3442], ["C", "4e", 0.2993, 0.1806, 0.4862], ["O", "4e", 0.04, 0.751, 0.3537], ["O", "4e", 0.2326, 0.6368, 0.6834]], "relaxed_in": "r²SCAN+rVV10", "starting_structure": "a measured one from the Crystallography Open Database"}, "values": {"electron_mass_mₑ": 34, "electron_masses_by_direction_mₑ": {"along a": 17, "along b": 34, "along c": "over 50"}, "electron_density_of_states_mass_mₑ": 19, "effective_density_of_conduction_states_at_300_K_per_cm3": 2.1e+21, "conduction_bottom_at": "zone-boundary point k = (0.5, 0.5, 0)", "distance_to_the_next_conduction_band_of_its_spin_eV": 2.45, "hole_mass_mₑ": 15, "hole_masses_by_direction_mₑ": {"at 2° from a": 9.6, "along b": 13, "at 2° from the normal to the ab plane": 46}, "hole_density_of_states_mass_mₑ": 13, "effective_density_of_valence_states_at_300_K_per_cm3": 1.2e+21, "valence_top_at": "zone-boundary point k = (0, 0.5, 0.5)", "distance_to_the_next_valence_band_of_its_spin_eV": 0.22}, "ground_state": {"method": "r²SCAN+rVV10", "program": "dft", "energy_above_hull_meV_per_atom": 153, "magnetic_order": "antiferromagnetic", "kind_of_order_is_decided_in_this_method": false}, "notes_on_the_results": {"notes": ["The conduction band comes within 0.02 eV of its bottom at a point near k = (0.26, 0.28, −0.42) too.", "Electrons, whose edge lies at the zone-boundary point k = (0.5, 0.5, 0): 17.3 mₑ along a, 34.1 along b and 810 along c, with a harmonic mean of 33.9. Their band comes within 0.02 eV of that edge at a point near k = (0.26, 0.28, −0.42), where the gap counts as direct. Their density-of-states mass, with all bands and valleys, is 19.2 mₑ. At the edge's own wavevector, the next band of its spin lies 2.59 eV higher. Among the states within 0.1 eV of the edge, that vertical distance falls to about 2.45 eV.", "The valence band comes within 0.02 eV of its top at a point near k = (0.26, 0.28, −0.42) too.", "The gap of these bands, 1.83 eV, is well under HSE06's, 4.12, but HSE06 can overstate the gaps of such compounds, so either may be the nearer.", "The remaining notes are on the crystal's structure and ground state.", "Its volume ends 6% smaller than in the measured structure from which it began. The calculation leaves out thermal and zero-point expansion.", "The magnetic order is undecided, since the lowest states are too close to rank with confidence.", "The gap depends on the order: in r²SCAN+rVV10 and on the same k-points, another state, with a net moment of 1.0 μB per formula unit, has a gap that is 0.07 eV narrower."], "on_the_method": {"known_error": "We have no test on magnets or on crystals of molecules or on bands as narrow as its electrons' and holes', whose masses depend strongly on the functional, and whose real carriers often hop as small polarons."}}, "run_times": {"this_property": ["r²SCAN+rVV10 single point with band energies, 5 runs (50 atoms, 100 k-points, spin-polarised): from 35 s (bands at 74 k-points) to 96 s (bands at 320 k-points) on 16 vCPUs, summing to 5.2 min.", "BoltzTraP2, band interpolation and Boltzmann transport (50 atoms, 6 bands, 344 irreducible k-points): 4 s on 4 vCPUs (AMD EPYC).", "Together these used 84 vCPU-minutes."]}}